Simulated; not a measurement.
{"formula": "BaMg4Au4", "space_group": "P4_2/nmc", "property": "relaxed structure and formation energy", "method": {"name": "r²SCAN", "program": "dft", "known_error": "On alloys and other crystals with few anions or none in our tests, it missed measured formation enthalpies by 0.05 eV per atom and volumes by 1.5% on average. Its competing phases and elements may have used any of our builds. Put on one zero, their energies agreed within 0.13 meV per atom in nine of ten, but about one magnetic run in fifty ended in another state."}, "notes": ["A learned potential took the relaxation's first steps, and DFT finished it. No distortion of lower symmetry was looked for, except any that an order of spins or orbitals brings, so the crystal may be unstable against one.", "The values with spin–orbit coupling rest on a further run, with no atom moved. All the others leave it out.", "The hull is built from a list of measured and predicted phases of these elements, in the same method. Most of those were relaxed by a learned potential and then loosely by DFT, which in a few left the potential's cell as it was.", "In our tests the cohesive energies of 22 transition metals missed by 0.4 eV per atom on average, and a compound carries its elements' errors in proportion.", "The states at the Fermi level are averaged over about 0.1 eV.", "The formation energy is relative to bcc Ba, hcp Mg and fcc Au.", "Our list of phases has no other structure of this formula, so none was compared."], "values": {"formation_energy_eV_per_atom": -0.591, "energy_above_hull_meV_per_atom": 41, "cohesive_energy_eV_per_atom": 3.1, "band_gap_eV": 0.0, "states_at_fermi_level_per_eV_per_atom": 0.35, "unenhanced_sommerfeld_coefficient_mJ_per_K2_per_mol_of_atoms": 0.84, "density_g_per_cm3": 8.15, "volume_Å3_per_atom": 23.14, "magnetic_order": "none", "formation_energy_with_spin_orbit_eV_per_atom": -0.6, "band_gap_with_spin_orbit_eV": 0.0, "states_at_fermi_level_with_spin_orbit_per_eV_per_atom": 0.35, "dimensions_of_bonding": 3, "is_polar": false, "nearest_neighbours_Å": {"Mg–Au": 2.72, "Ba–Au": 3.49}, "neighbours": {"Ba": "12 Au (4 at 3.49 and 8 at 4.03 Å) and 12 Mg (4 at 3.78 and 8 at 3.98 Å)", "Mg": "5 Au (2 at 2.72, 1 at 2.73 and 2 at 2.81 Å), 4 Mg (2 at 3.23, 1 at 3.40 and 1 at 3.44 Å) and 3 Ba (1 at 3.78 and 2 at 3.98 Å)", "Au": "5 Mg (2 at 2.72, 1 at 2.73 and 2 at 2.81 Å), 1 Au at 2.74 Å and 3 Ba (1 at 3.49 and 2 at 4.03 Å) [2 more Au at 3.68 Å]"}, "lowest_mixture_of_other_formulas": [{"formula": "Mg5Au3", "space_group": "I4/mcm", "share_of_atoms": 0.444, "formation_energy_eV_per_atom": -0.542, "structure_is_from": "Alexandria"}, {"formula": "BaMgAu2", "space_group": "Pnma", "share_of_atoms": 0.444, "formation_energy_eV_per_atom": -0.728, "structure_is_by_analogy": true}, {"formula": "MgAu", "space_group": "Pm-3m", "share_of_atoms": 0.111, "formation_energy_eV_per_atom": -0.61, "structure_is_from": "the Materials Project"}], "energy_above_that_mixture_meV_per_atom": 41}, "structure": {"origin_choice": 2, "cell": {"a": 6.84, "c": 8.901}, "sites": [["Ba", "2a", 0.75, 0.25, 0.75], ["Mg", "8g", 0.25, 0.5014, 0.6289], ["Au", "8g", 0.25, 0.0496, 0.9333]], "relaxed_in": "r²SCAN", "before_relaxation": {"source": "a calculated one from the Alexandria database", "space_group": "P4_2/nmc", "origin_choice": 2, "cell": {"a": 6.949, "c": 8.877}, "sites": [["Ba", "2a", 0.75, 0.25, 0.75], ["Mg", "8g", 0.25, 0.502, 0.626], ["Au", "8g", 0.25, 0.0493, 0.9322]]}}, "notes_on_the_results": {"notes": ["No lower state came from starting with parallel spins."]}, "run_times": {"relaxation_and_ground_state": ["The learned potential PET-MAD, first guess at the structure, which DFT may not use (18 atoms): 11 s on 4 vCPUs (AMD EPYC).", "r²SCAN single point, 5 runs (18 atoms): from 22 s (72 k-points, light settings) to 62 s (72 k-points, spin-polarised, light settings) on 4 vCPUs (Intel Xeon), summing to 3.5 min.", "r²SCAN relaxation, 2 runs (18 atoms): 18 s (96 k-points, 5 steps) and 28 s (200 k-points, 4 steps) on 16 vCPUs (Intel Xeon).", "r²SCAN single point with band energies (18 atoms, 96 k-points, bands at 78 k-points): 20 s on 16 vCPUs (Intel Xeon).", "r²SCAN single point with density of states (18 atoms, 54 k-points, 432-point k-mesh for the density of states): 15 s on 16 vCPUs (Intel Xeon).", "r²SCAN+SOC single point with density of states (18 atoms, 54 k-points, 432-point k-mesh for the density of states): 58 s on 16 vCPUs (Intel Xeon).", "Together these used 52 vCPU-minutes."]}}